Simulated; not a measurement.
{"formula": "K2PtO2", "space_group": "Cmc2_1", "property": "electric field gradients and quadrupole couplings", "method": {"name": "r²SCAN", "program": "dft", "known_error": "In our tests on 74 crystals, 83 quadrupole couplings of various elements lay typically 10% from the measured ones, and within 25% four times in five, though small ones can be far off."}, "notes": ["The gradients are for atoms at rest. Vzz is the tensor's principal value of largest size. A coupling is the size of eQVzz/h, for the isotope's tabulated quadrupole moment Q (Stone, IAEA, INDC(NDS)-0833, 2021). A site's number counts its element's sites in the structure's order.", "Spin–orbit coupling is left out, which can move the gradients at and beside Pt. In our tests it moved some heavy elements' by next to nothing, and Bi's in Bi₂Se₃ by over half.", "The remaining notes are on the crystal's structure and ground state.", "In our tests on compounds of Rh, Ir, Pd, Pt or Au with oxygen or a halogen, the gap in r²SCAN was typically 30 to 50% narrower than HSE06's, which may itself be too wide."], "structure": {"cell": {"a": 3.191, "b": 11.028, "c": 9.519}, "sites": [["K", "4a", 0, 0.1063, 0], ["K", "4a", 0, 0.3501, 0.1777], ["Pt", "4a", 0, 0.3804, 0.8425], ["O", "4a", 0, 0.0255, 0.2599], ["O", "4a", 0, 0.2108, 0.4313]], "relaxed_in": "r²SCAN", "starting_structure": "a calculated one from the Open Quantum Materials Database"}, "values": {"sites": {"K1": {"Vzz_1e21_V_per_m2": 3.48, "asymmetry": 0.63, "Vzz_axis": "along a", "isotope": "39K", "quadrupole_coupling_size_MHz": 5.07, "highest_NQR_line_MHz": 2.7}, "K2": {"Vzz_1e21_V_per_m2": 1.42, "asymmetry": 0.4, "Vzz_axis": "along a", "isotope": "39K", "quadrupole_coupling_size_MHz": 2.07, "highest_NQR_line_MHz": 1.07}, "Pt": {"Vzz_1e21_V_per_m2": null}, "O1": {"Vzz_1e21_V_per_m2": -10.7, "asymmetry": 0.69, "isotope": "17O", "quadrupole_coupling_size_MHz": 6.6, "highest_NQR_line_MHz": 1.84}, "O2": {"Vzz_1e21_V_per_m2": -9.76, "asymmetry": 0.66, "isotope": "17O", "quadrupole_coupling_size_MHz": 6.04, "highest_NQR_line_MHz": 1.69}}}, "ground_state": {"method": "r²SCAN", "program": "dft", "energy_above_hull_meV_per_atom": 0, "magnetic_order": "none"}, "notes_on_the_results": {"notes": ["In 10²¹ V/m², Vzz comes out as −8.99 (asymmetry 0.16) at Pt. That isn't given as a value, since it's what is left of large parts that cancel, on which our codes have disagreed."]}, "run_times": {"this_property": ["r²SCAN single point with electric field gradients (10 atoms, 240 k-points): 30 s on 4 vCPUs (Intel Xeon)."]}}